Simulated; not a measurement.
{"formula": "Rb2Ba3Br8", "space_group": "C2/m", "property": "effective masses", "method": {"name": "r²SCAN+rVV10 without spin–orbit coupling or phonons, as the bare bands' conductivity masses, averaged over each edge's carriers at 300 K", "program": "The DFT code and BoltzTraP2 26.3.1", "known_error": "We have no test on bands as narrow as its holes', whose masses depend strongly on the functional, and whose real carriers often hop as small polarons, while in our tests the electrons' masses of 12 semiconductors were 8% off HSE06's."}, "notes": ["A carrier's mass is the harmonic mean over directions.", "The distance to the next band is the least at one k-point, among the states within 0.1 eV of the edge.", "Coordinates of k are in the reciprocal axes of the conventional cell.", "The remaining notes are on the crystal's structure and ground state.", "The gap of a halide in r²SCAN+rVV10 is typically 25 to 35% too narrow, by our tests."], "structure": {"cell": {"a": 16.501, "b": 9.672, "c": 8.102, "beta": 111.22}, "sites": [["Rb", "4i", 0.2743, 0, 0.8493], ["Ba", "2a", 0, 0, 0], ["Ba", "4h", 0, 0.2608, 0.5], ["Br", "4i", 0.1081, 0, 0.4227], ["Br", "4i", 0.3841, 0, 0.5642], ["Br", "8j", 0.1188, 0.2226, 0.9067]], "relaxed_in": "r²SCAN+rVV10", "starting_structure": "a calculated one from the Alexandria database"}, "values": {"electron_mass_mₑ": 0.45, "electron_masses_by_direction_mₑ": {"along b": 0.42, "along c": 0.45, "normal to the bc plane": 0.5}, "electron_density_of_states_mass_mₑ": 0.44, "effective_density_of_conduction_states_at_300_K_per_cm3": 7.4e+18, "conduction_bottom_at": "Γ", "distance_to_the_next_conduction_band_eV": 0.46, "hole_mass_mₑ": 9.2, "hole_masses_by_direction_mₑ": {"at 7° from a": 4.6, "along b": 12, "at 7° from the normal to the ab plane": 35}, "hole_density_of_states_mass_mₑ": 14, "effective_density_of_valence_states_at_300_K_per_cm3": 1.4e+21, "valence_top_at": "near k = (0.26, 0.02, −0.38)", "distance_to_the_next_valence_band_eV": 0.0}, "ground_state": {"method": "r²SCAN+rVV10", "program": "dft", "energy_above_hull_meV_per_atom": 114, "magnetic_order": "none"}, "run_times": {"this_property": ["r²SCAN+rVV10 single point with band energies, 5 runs (13 atoms, 24 k-points): from 10 s (bands at 32 k-points) to 24 s (bands at 254 k-points) on 16 vCPUs, summing to 93 s.", "r²SCAN+rVV10 single point with band energies (13 atoms, 24 k-points, bands at 1 k-point): 10 s on 4 vCPUs (Intel Xeon).", "BoltzTraP2, band interpolation and Boltzmann transport (13 atoms, 14 bands, 487 irreducible k-points): 5 s on 4 vCPUs (Intel Xeon).", "Together these used 26 vCPU-minutes."]}}